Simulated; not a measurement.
{"formula": "CaY2O4", "space_group": "Cmcm", "property": "point defect", "of": {"defect": "interstitial Y"}, "method": {"name": "DD-RSH-CAM supercell at one k-point, with the atoms held where r²SCAN left them after a search in PBEsol, and corrected for its size", "program": "VASP 6.6.1, with our DFT code for the band gap and the permittivities, and pydefect 0.10.1 for the correction"}, "notes": ["Charges from +3 to +1 were calculated, in a supercell of 70 atoms whose images lie 9.9 Å apart. There, at one mean-value k-point, away from Γ, VASP relaxed six defect structures with PBEsol, and then, with r²SCAN, the best at each charge that the defect held. A relaxation stops, often at its first step in the second functional, once it is predicted to gain under 4 meV more in the first or 8 meV in the second, and that gain is counted. One that runs out of steps may have up to 50 meV left. The size correction (after Kumagai and Oba) uses a static permittivity of 17 to 45 by axis.", "Only its likeliest places were calculated, so a lower one may have been missed.", "The remaining notes are on the crystal's structure and ground state.", "The gap in r²SCAN is typically 20 to 30% too narrow, by our tests."], "caution": "Some of these results are doubtful; see the notes after them.", "values": {"stable_charges": null, "transition_levels": null}, "structure": {"cell": {"a": 3.299, "b": 10.991, "c": 10.884}, "sites": [["Ca", "4c", 0, 0.1122, 0.25], ["Y", "8f", 0, 0.3677, 0.0745], ["O", "4a", 0, 0, 0], ["O", "4c", 0, 0.4673, 0.25], ["O", "8f", 0, 0.2673, 0.6133]], "relaxed_in": "r²SCAN", "starting_structure": "a calculated one from the Materials Project"}, "ground_state": {"method": "r²SCAN", "program": "our DFT code", "energy_above_hull_meV_per_atom": 74, "magnetic_order": "none"}, "notes_on_the_results": {"notes": ["VASP then ran DD-RSH-CAM on two of the defect's structures and on the perfect cell, with the atoms held. Those are the states that were stable in r²SCAN or might become so, and the hybrid hasn't tested any other charge. The valence-band top is the perfect cell's highest level, moved by r²SCAN's step from its k-point to the true top, and the gap of 6.2 eV is DD-RSH-CAM's by our DFT code. DD-RSH-CAM's share of exact exchange falls from 100% at short range to 26% at long range, which is the inverse of the crystal's electronic permittivity, and is half way between at 0.3 Å.", "Its levels in DD-RSH-CAM aren't settled, since at a charge of +2 a carrier has a wide orbital, which in so small a cell gains up to 0.5 eV too much by exchange with itself.", "Counting from the valence-band top, the study from r²SCAN's energies, in HSE06's gap of 4.7 eV, has (+3/+2) not settled; (+2/+1) not settled; (+1/0) not settled. Not all of that study's levels are settled.", "These further numbers aren't settled. By DD-RSH-CAM's own states, at +3 and +2, (+3/+2) lies 0.54 eV below the conduction-band bottom. The energy of so spread an electron depends on the cell. At its one k-point, the perfect crystal's lowest empty level lies 0.39 eV above the conduction-band bottom, and the electron gains up to 0.46 eV by exchange with itself.", "The remaining notes are on the crystal's structure and ground state.", "Another structure of this formula, one from the Materials Project in space group Fd-3m, lies 17 meV per atom below the crystal."], "on_the_method": {"known_error": "This sort of defect wasn't checked systematically, but donors' levels deeper than 0.1 eV were 0.4 eV from measured ones on average, and anion vacancies' 0.2 eV."}}, "run_times": {"this_property": ["Our DFT code, r²SCAN DFPT permittivity and Born charges with their ground state (14 atoms, 81 k-points, further k-points of its own for the field's response): 12 s on 16 vCPUs (AMD EPYC).", "Our DFT code, RPA@r²SCAN dielectric matrix at one q-point with its ground state (14 atoms, 5 k-points, 823 empty bands, 150 eV screening cutoff): 19 s on 16 vCPUs (Intel Xeon).", "Our DFT code, DD-RSH-CAM single point (14 atoms, 24 k-points): 35 s on 16 vCPUs (Intel Xeon).", "Our DFT code, r²SCAN single point (14 atoms, 81 k-points): 7 s on 4 vCPUs (AMD EPYC).", "Our DFT code, HSE06 single point (14 atoms, 24 k-points): 10 s on 16 vCPUs (AMD EPYC).", "Our DFT code, r²SCAN single point with band energies (14 atoms, 96 k-points, bands at 4 k-points): 7 s on 4 vCPUs (AMD EPYC).", "Our DFT code, r²SCAN DFPT Γ-point phonons, permittivity and Born charges with their ground state (14 atoms, 81 k-points, further k-points of its own for the field's response): 35 s on 16 vCPUs (AMD EPYC).", "pydefect, finite-size charge corrections, 13 runs: 2 to 4 s each on 4 vCPUs (AMD EPYC), summing to 38 s.", "Its runs, timed or not, include those on the perfect crystal, and the semilocal search for the defect's structures."]}}